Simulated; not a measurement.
{"formula": "TiAu6Al", "space_group": "C2/m", "property": "Bader charges", "method": {"name": "r²SCAN, with Bader's analysis of the density", "program": "our DFT code", "known_error": "In our tests on over 100 crystals, our DFT code's and VASP's mean charges of an element differed by 0.01 e in the median, and by about 0.3 e at most, in perchlorates, where our DFT code's match a calculation with all the electrons."}, "notes": ["A Bader charge is not an oxidation state: in a salt it's usually smaller, and in an alloy it also counts how the atoms share the space.", "Our own script averages the atoms' charges, and gives any maximum of the density on a bond between two like atoms of a non-metal or metalloid to those atoms.", "Electrons between the atoms, as in an electride, count as an atom's unless the density has a maximum there.", "The values leave out spin–orbit coupling."], "caution": "The crystal's structure or ground state is in some doubt; see the notes after the results.", "structure": {"cell": {"a": 9.032, "b": 4.208, "c": 7.822, "beta": 115.17}, "sites": [["Ti", "2a", 0, 0, 0], ["Au", "4i", 0.2342, 0, 0.3708], ["Au", "4i", 0.2512, 0, 0.8733], ["Au", "4i", 0.4944, 0, 0.2539], ["Al", "2c", 0, 0, 0.5]], "relaxed_in": "r²SCAN", "starting_structure": "a calculated one from the Alexandria database"}, "values": {"mean_charges_e": {"Ti": 1.59, "Au": -0.55, "Al": 1.73}, "mean_basin_volumes_Å3": {"Ti": 10.1, "Au": 19.4, "Al": 7.9}}, "ground_state": {"method": "r²SCAN", "program": "our DFT code", "energy_above_hull_meV_per_atom": 57, "magnetic_order": "antiferromagnetic", "kind_of_order_is_decided_in_this_method": false}, "notes_on_the_results": {"notes": ["The remaining notes are on the crystal's structure and ground state.", "The magnetic order is undecided, since the lowest states are too close to rank with confidence. Only some starts reach its moments, and DFT often gives such a metal moments that the real one lacks, so this one's may not be real."]}, "run_times": {"this_property": ["Our DFT code, r²SCAN single point with Bader charges (16 atoms, 360 k-points, spin-polarised): 4.7 min on 16 vCPUs (AMD EPYC)."]}}